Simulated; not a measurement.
{"series": "Permittivity and gap: rutile TiO₂ with 1 Al for Ti in 8 formula units, made neutral, in the lowest arrangement found, as a (110) film clamped to the lattice of SnO₂", "what_changes": "what makes it neutral", "about": "These values are gathered from the members' own records, and the series may have further members that aren't given here. A pair of members is compared in the methods that have both. The methods disagree on it if two put it in opposite orders, each by more than any stated margin, and it's otherwise too close to tell if one is within that margin. Signs are counted likewise. A percentage is null where the mean size is within the margin. Agreement between methods doesn't show that they're right.", "quantities": [{"quantity": "1000 over the static permittivity normal to the film", "methods_and_checks": ["DFT in VASP at 0 K, in small ordered cells, from structures that the learned potential PET-MAD proposed. Each functional has its own relaxations. A ferroelectric cell's permittivity is that of one frozen domain. So a dopant or strain that makes it more polar can lower it here, and yet raise it at room temperature, by bringing the Curie point nearer. No such permittivity has a check against measurements. Of the checks against measurements that bear on such cells, r²SCAN+rVV10 passed 1 and missed 4, as the members' records say. It missed the check of changes with doping and alloying. A doped cell is one arrangement in one shape of cell, either of which can decide the sign of a change. Undoped rutile TiO₂ is much too soft here. Its permittivity in r²SCAN+rVV10 is about 270 along a and 440 along c, against a measured 90 and 167 at room temperature, and 115 and 251 at 4 K (Samara and Peercy). So it probably turns polar too readily with strain or dopants. In PBEsol even the stress-free crystal distorts, by its vibration at (½, ½, ¼), which the real one doesn't."], "members": [{"member": "1 F for O", "note": "By formal charges, its ions' shifts give a polarisation in µC/cm² of 16.9 in r²SCAN+rVV10, 19.5 in PBEsol and 21.2 in the LDA. Its own record lists a doubt.", "r²SCAN+rVV10": 24.8, "PBEsol": 25.8, "LDA": 27.0}, {"member": "1 Ta for Ti", "note": "As the cell repeats, its added Al and Ta atoms form endless rows of sites under 4.7 Å apart. By formal charges, its ions' shifts give a polarisation in µC/cm² of 43.6 in r²SCAN+rVV10, 50.8 in PBEsol and 48.7 in the LDA. Its own record lists a doubt.", "r²SCAN+rVV10": 13.0, "PBEsol": 12.7, "LDA": 12.8}, {"member": "1 interstitial H", "note": "By formal charges, its ions' shifts give a polarisation in µC/cm² of 17.2 in r²SCAN+rVV10, 19.5 in PBEsol and 21.4 in the LDA. Its own record lists a doubt.", "r²SCAN+rVV10": 18.5, "PBEsol": 17.2, "LDA": 18.3}], "agreement": {"margin": 0.4, "all methods": {"on_each_member's_sign": {"agree": 3, "disagree": 0}, "on_each_pair's_order": {"agree": 3, "disagree": 0}}, "PBEsol against r²SCAN+rVV10": {"on_each_member's_sign": {"agree": 3, "disagree": 0}, "on_each_pair's_order": {"agree": 3, "disagree": 0}, "mean_difference": -0.2, "mean_absolute_difference_as_percent_of_the_mean_size": 4.6, "mean_absolute_difference_in_changes_between_members_as_percent_of_their_mean_size": 19.5}, "LDA against r²SCAN+rVV10": {"on_each_member's_sign": {"agree": 3, "disagree": 0}, "on_each_pair's_order": {"agree": 3, "disagree": 0}, "mean_difference": 0.6, "mean_absolute_difference_as_percent_of_the_mean_size": 4.6, "mean_absolute_difference_in_changes_between_members_as_percent_of_their_mean_size": 20.3}}}, {"quantity": "1000 over the mean static permittivity", "methods_and_checks": ["DFT in VASP at 0 K, in small ordered cells, from structures that the learned potential PET-MAD proposed. Each functional has its own relaxations. A ferroelectric cell's permittivity is that of one frozen domain. So a dopant or strain that makes it more polar can lower it here, and yet raise it at room temperature, by bringing the Curie point nearer. No such permittivity has a check against measurements. Of the checks against measurements that bear on such cells, r²SCAN+rVV10 passed 1 and missed 4, as the members' records say. It missed the check of changes with doping and alloying. A doped cell is one arrangement in one shape of cell, either of which can decide the sign of a change. Undoped rutile TiO₂ is much too soft here. Its permittivity in r²SCAN+rVV10 is about 270 along a and 440 along c, against a measured 90 and 167 at room temperature, and 115 and 251 at 4 K (Samara and Peercy). So it probably turns polar too readily with strain or dopants. In PBEsol even the stress-free crystal distorts, by its vibration at (½, ½, ¼), which the real one doesn't."], "members": [{"member": "1 F for O", "note": "By formal charges, its ions' shifts give a polarisation in µC/cm² of 16.9 in r²SCAN+rVV10, 19.5 in PBEsol and 21.2 in the LDA. Its own record lists a doubt.", "r²SCAN+rVV10": 18.6, "PBEsol": 20.1, "LDA": 19.5}, {"member": "1 Ta for Ti", "note": "As the cell repeats, its added Al and Ta atoms form endless rows of sites under 4.7 Å apart. By formal charges, its ions' shifts give a polarisation in µC/cm² of 43.6 in r²SCAN+rVV10, 50.8 in PBEsol and 48.7 in the LDA. Its own record lists a doubt.", "r²SCAN+rVV10": 12.0, "PBEsol": 12.3, "LDA": 12.9}, {"member": "1 interstitial H", "note": "By formal charges, its ions' shifts give a polarisation in µC/cm² of 17.2 in r²SCAN+rVV10, 19.5 in PBEsol and 21.4 in the LDA. Its own record lists a doubt.", "r²SCAN+rVV10": 18.2, "PBEsol": 18.0, "LDA": 18.1}], "agreement": {"margin": 0.4, "all methods": {"on_each_member's_sign": {"agree": 3, "disagree": 0}, "on_each_pair's_order": {"agree": 2, "disagree": 0, "too_close_to_tell": 1}}, "PBEsol against r²SCAN+rVV10": {"on_each_member's_sign": {"agree": 3, "disagree": 0}, "on_each_pair's_order": {"agree": 2, "disagree": 0, "too_close_to_tell": 1}, "mean_difference": 0.533, "mean_absolute_difference_as_percent_of_the_mean_size": 4.1, "mean_absolute_difference_in_changes_between_members_as_percent_of_their_mean_size": 25.8}, "LDA against r²SCAN+rVV10": {"on_each_member's_sign": {"agree": 3, "disagree": 0}, "on_each_pair's_order": {"agree": 2, "disagree": 0, "too_close_to_tell": 1}, "mean_difference": 0.567, "mean_absolute_difference_as_percent_of_the_mean_size": 3.9, "mean_absolute_difference_in_changes_between_members_as_percent_of_their_mean_size": 15.2}}}, {"quantity": "the permittivity between fields of ±1 MV/cm normal to the film", "methods_and_checks": ["DFT in VASP at 0 K, in small ordered cells, from structures that the learned potential PET-MAD proposed. Each functional has its own relaxations. Of the checks against measurements that bear on such cells, r²SCAN+rVV10 passed none and missed 1, as the members' records say. A doped cell is one arrangement in one shape of cell, either of which can decide the sign of a change."], "members": [{"member": "1 F for O", "note": "Its own record lists a doubt.", "r²SCAN+rVV10": 40.4, "PBEsol": 39.2, "LDA": 37.4}, {"member": "1 Ta for Ti", "note": "As the cell repeats, its added Al and Ta atoms form endless rows of sites under 4.7 Å apart. Its own record lists a doubt.", "r²SCAN+rVV10": 75.0, "PBEsol": 67.8, "LDA": 69.2}, {"member": "1 interstitial H", "note": "Its own record lists a doubt.", "r²SCAN+rVV10": 52.7, "PBEsol": 58.8, "LDA": 52.3}], "agreement": {"margin": 2.0, "all methods": {"on_each_member's_sign": {"agree": 3, "disagree": 0}, "on_each_pair's_order": {"agree": 3, "disagree": 0}}, "PBEsol against r²SCAN+rVV10": {"on_each_member's_sign": {"agree": 3, "disagree": 0}, "on_each_pair's_order": {"agree": 3, "disagree": 0}, "mean_difference": -0.767, "mean_absolute_difference_as_percent_of_the_mean_size": 8.6, "mean_absolute_difference_in_changes_between_members_as_percent_of_their_mean_size": 38.4}, "LDA against r²SCAN+rVV10": {"on_each_member's_sign": {"agree": 3, "disagree": 0}, "on_each_pair's_order": {"agree": 3, "disagree": 0}, "mean_difference": -3.07, "mean_absolute_difference_as_percent_of_the_mean_size": 5.5, "mean_absolute_difference_in_changes_between_members_as_percent_of_their_mean_size": 15.6}}}, {"quantity": "the gap, in eV", "methods_and_checks": ["DFT in VASP at 0 K, in small ordered cells, from structures that the learned potential PET-MAD proposed. Each functional has its own relaxations, but for the hybrids and any G₀W₀, which are on the r²SCAN+rVV10 structures. Of the checks against measurements that bear on such cells, HSE06 passed 1 and missed none, as the members' records say. A doped cell is one arrangement in one shape of cell, either of which can decide the sign of a change."], "members": [{"member": "1 F for O", "note": "Its own record lists a doubt.", "r²SCAN+rVV10": 2.66, "PBEsol": 2.33, "LDA": 2.28, "HSE06": 3.88, "dielectric-dependent hybrid": 3.85}, {"member": "1 Ta for Ti", "note": "As the cell repeats, its added Al and Ta atoms form endless rows of sites under 4.7 Å apart. Its own record lists a doubt.", "r²SCAN+rVV10": 2.42, "PBEsol": 2.1, "LDA": 2.07, "HSE06": 3.59, "dielectric-dependent hybrid": 3.46}, {"member": "1 interstitial H", "note": "Its own record lists a doubt.", "r²SCAN+rVV10": 2.72, "PBEsol": 2.43, "LDA": 2.4, "HSE06": 3.93, "dielectric-dependent hybrid": 3.84}], "agreement": {"margin": 0.02, "all methods": {"on_each_member's_sign": {"agree": 3, "disagree": 0}, "on_each_pair's_order": {"agree": 2, "disagree": 0, "too_close_to_tell": 1}}, "PBEsol against r²SCAN+rVV10": {"on_each_member's_sign": {"agree": 3, "disagree": 0}, "on_each_pair's_order": {"agree": 3, "disagree": 0}, "mean_difference": -0.313, "mean_absolute_difference_as_percent_of_the_mean_size": 12.1, "mean_absolute_difference_in_changes_between_members_as_percent_of_their_mean_size": 13.3}, "LDA against r²SCAN+rVV10": {"on_each_member's_sign": {"agree": 3, "disagree": 0}, "on_each_pair's_order": {"agree": 3, "disagree": 0}, "mean_difference": -0.35, "mean_absolute_difference_as_percent_of_the_mean_size": 13.5, "mean_absolute_difference_in_changes_between_members_as_percent_of_their_mean_size": 20.0}, "HSE06 against r²SCAN+rVV10": {"on_each_member's_sign": {"agree": 3, "disagree": 0}, "on_each_pair's_order": {"agree": 3, "disagree": 0}, "mean_difference": 1.2, "mean_absolute_difference_as_percent_of_the_mean_size": 46.2, "mean_absolute_difference_in_changes_between_members_as_percent_of_their_mean_size": 16.7}, "dielectric-dependent hybrid against r²SCAN+rVV10": {"on_each_member's_sign": {"agree": 3, "disagree": 0}, "on_each_pair's_order": {"agree": 2, "disagree": 0, "too_close_to_tell": 1}, "mean_difference": 1.12, "mean_absolute_difference_as_percent_of_the_mean_size": 42.9, "mean_absolute_difference_in_changes_between_members_as_percent_of_their_mean_size": 50.0}}}]}